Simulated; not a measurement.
{"formula": "Ba2Pt7O18", "space_group": "P-1", "property": "electric field gradients and quadrupole couplings", "method": {"name": "r²SCAN", "program": "dft", "known_error": "In our tests on 74 crystals, none a known magnet or with a U, 83 quadrupole couplings lay typically 10% from the measured ones, but small ones can be far off, and in four salts with nearly degenerate d orbitals Fe's Mössbauer splittings were mostly 1.6 to 3 times too large."}, "notes": ["The gradients are for atoms at rest. Vzz is the tensor's principal value of largest size. A coupling is the size of eQVzz/h, for the isotope's tabulated quadrupole moment Q (Stone, IAEA, INDC(NDS)-0833, 2021). A site's number counts its element's sites in the structure's order.", "Spin–orbit coupling is left out, which can move the gradients at and beside Pt. In our tests it moved some heavy elements' by next to nothing, and Bi's in Bi₂Se₃ by over half.", "The remaining notes are on the crystal's structure and ground state.", "Where the moments lie on non-metals, the gap in r²SCAN can be far narrower than a hybrid functional's.", "r²SCAN can choose the wrong magnetic order, or give one to a crystal that really has none."], "caution": "Some of these results are doubtful; see the notes after them.", "structure": {"cell": {"a": 6.786, "b": 7.109, "c": 7.531, "alpha": 92.39, "beta": 95.78, "gamma": 114.37}, "sites": [["Ba", "2i", 0.3174, 0.689, 0.121], ["Pt", "1a", 0, 0, 0], ["Pt", "2i", 0.174, 0.3796, 0.6958], ["Pt", "2i", 0.1873, 0.8724, 0.6798], ["Pt", "2i", 0.4019, 0.2861, 0.3867], ["O", "2i", 0.0821, 0.2808, 0.9282], ["O", "2i", 0.085, 0.5983, 0.7737], ["O", "2i", 0.0973, 0.1098, 0.2619], ["O", "2i", 0.1173, 0.7791, 0.4266], ["O", "2i", 0.2726, 0.9969, 0.9317], ["O", "2i", 0.2948, 0.1739, 0.6198], ["O", "2i", 0.3092, 0.511, 0.4763], ["O", "2i", 0.4725, 0.5606, 0.8164], ["O", "2i", 0.4946, 0.9238, 0.6729]], "relaxed_in": "r²SCAN", "starting_structure": "a guess, made by putting other elements into another crystal's structure, and relaxing or resizing it with learned potentials"}, "values": {"sites": {"Ba": {"Vzz_1e21_V_per_m2": 3.99, "asymmetry": 0.56, "isotope": "137Ba", "quadrupole_coupling_size_MHz": 22.8, "highest_NQR_line_MHz": 12.0}, "Pt1": {"Vzz_1e21_V_per_m2": null}, "Pt2": {"Vzz_1e21_V_per_m2": null}, "Pt3": {"Vzz_1e21_V_per_m2": null}, "Pt4": {"Vzz_1e21_V_per_m2": null}, "O1": {"Vzz_1e21_V_per_m2": 12.3, "asymmetry": 0.47, "isotope": "17O", "quadrupole_coupling_size_MHz": 7.61, "highest_NQR_line_MHz": 2.19}, "O2": {"Vzz_1e21_V_per_m2": -15.3, "asymmetry": 0.89, "isotope": "17O", "quadrupole_coupling_size_MHz": 9.47, "highest_NQR_line_MHz": 2.55}, "O3": {"Vzz_1e21_V_per_m2": -17.1, "asymmetry": 0.25, "Vzz_axis": "at 80° to its shortest bond (to Pt)", "isotope": "17O", "quadrupole_coupling_size_MHz": 10.6, "highest_NQR_line_MHz": 3.13}, "O4": {"Vzz_1e21_V_per_m2": 8.25, "asymmetry": 0.55, "isotope": "17O", "quadrupole_coupling_size_MHz": 5.1, "highest_NQR_line_MHz": 1.45}, "O5": {"Vzz_1e21_V_per_m2": -11.0, "asymmetry": 0.72, "Vzz_axis": "at 89° to its shortest bond (to Pt)", "isotope": "17O", "quadrupole_coupling_size_MHz": 6.81, "highest_NQR_line_MHz": 1.89}, "O6": {"Vzz_1e21_V_per_m2": -14.5, "asymmetry": 0.24, "Vzz_axis": "at 81° to its shortest bond (to Pt)", "isotope": "17O", "quadrupole_coupling_size_MHz": 8.96, "highest_NQR_line_MHz": 2.66}, "O7": {"Vzz_1e21_V_per_m2": -7.02, "asymmetry": 0.34, "Vzz_axis": "at 67° to its shortest bond (to Pt)", "isotope": "17O", "quadrupole_coupling_size_MHz": 4.34, "highest_NQR_line_MHz": 1.27}, "O8": {"Vzz_1e21_V_per_m2": -13.3, "asymmetry": 0.6, "Vzz_axis": "at 88° to its shortest bond (to Pt)", "isotope": "17O", "quadrupole_coupling_size_MHz": 8.24, "highest_NQR_line_MHz": 2.33}, "O9": {"Vzz_1e21_V_per_m2": 12.3, "asymmetry": 0.66, "Vzz_axis": "at 33° to its shortest bond (to Pt)", "isotope": "17O", "quadrupole_coupling_size_MHz": 7.62, "highest_NQR_line_MHz": 2.13}}}, "ground_state": {"method": "r²SCAN", "program": "dft", "energy_above_hull_meV_per_atom": 0, "magnetic_order": "ferrimagnetic", "kind_of_order_is_decided_in_this_method": false}, "notes_on_the_results": {"notes": ["In 10²¹ V/m², Vzz comes out as +15.9 (asymmetry 0.25) at Pt1, +13.1 (asymmetry 0.49) at Pt2, −10.4 (asymmetry 0.90) at Pt3 and +5.85 (asymmetry 0.60) at Pt4. That isn't given as a value, since it's what is left of large parts that cancel, on which our codes have disagreed.", "By Löwdin's projections, O2's p orbital along the axis of Vzz holds 1.84 electrons, and the two across it 1.50 each on average; O3's p orbital along the axis of Vzz holds 1.87 electrons, and the two across it 1.51 each on average; O6's p orbital along the axis of Vzz holds 1.85 electrons, and the two across it 1.54 each on average. These counts move charge from anions to cations, so they compare only between sites with like neighbours, and to about 0.03 electron. In our tests such counts followed large changes of a gradient, but not always those of about 10%.", "The gradients are those of the magnetic state, whose order, uneven filling of the orbitals or slight distortion can give a site a gradient or an asymmetry that the structure's symmetry forbids. Where it makes a site's atoms differ, the largest is given. Vzz runs from +3.77 to +3.99 at Ba and from +12.5 to +13.1 at Pt2. An NQR line leaves out the hyperfine field of that order, which would split it.", "Where the asymmetry is near 1, Vzz's sign and axis say little.", "The remaining notes are on the crystal's structure and ground state.", "The magnetic order is undecided, since the lowest states are too close to rank with confidence."]}, "run_times": {"this_property": ["r²SCAN single point with electric field gradients, 2 runs (27 atoms, spin-polarised): 2.5 min (180 k-points) and 4.8 min (336 k-points) on 16 vCPUs (AMD EPYC).", "r²SCAN single point (27 atoms, 315 k-points, spin-polarised): 5.9 min on 16 vCPUs (AMD EPYC).", "Together these used 3.5 vCPU-hours."]}}